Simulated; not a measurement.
{"formula": "Rb2CaH4", "space_group": "I4/mmm", "property": "electronic permittivity and Born charges", "method": {"name": "HSE06 perturbation theory, with the ions held, on the structure from r²SCAN", "program": "dft", "known_error": "In our tests of HSE06 on 19 crystals without moments, the electronic permittivity was typically 2% from the measured one, and at worst 35% too low."}, "notes": ["The indices and the reflectance, at normal incidence, hold well below the gap and above the vibrations, and the polarisability is by Clausius and Mossotti's relation. A single permittivity is a mean over directions, and the single index and the reflectance follow from the mean electronic permittivity. The principal indices are listed lowest first, and the birefringence is their spread.", "Tensors have x along a and y in the plane of a and b, and a Born tensor is that of the atom at its site's listed position, with a row for each direction of the field. An element's sites are numbered in the structure's order.", "The structure's stability wasn't tested in HSE06.", "The remaining notes are on the crystal's structure and ground state.", "The gap in r²SCAN is typically 20 to 30% too narrow, by our tests."], "values": {"electronic_permittivity": 2.77, "refractive_index": 1.67, "principal_refractive_indices": [1.658, 1.669, 1.669], "birefringence": 0.011, "reflectance_below_the_gap": 0.062, "electronic_polarisability_Å3_per_formula_unit": 13.2, "electronic_permittivity_tensor": [[2.79, 0, 0], [0, 2.79, 0], [0, 0, 2.75]], "born_charges_e": [{"site": "Rb", "mean": 1.07, "tensor": [[1.07, 0, 0], [0, 1.07, 0], [0, 0, 1.08]]}, {"site": "Ca", "mean": 1.7, "tensor": [[1.76, 0, 0], [0, 1.76, 0], [0, 0, 1.57]]}, {"site": "H1", "mean": -0.93, "tensor": [[-0.87, 0, 0], [0, -1.13, 0], [0, 0, -0.78]]}, {"site": "H2", "mean": -0.99, "tensor": [[-0.95, 0, 0], [0, -0.95, 0], [0, 0, -1.08]]}]}, "structure": {"cell": {"a": 4.481, "c": 14.778}, "sites": [["Rb", "4e", 0, 0, 0.3524], ["Ca", "2a", 0, 0, 0], ["H", "4c", 0, 0.5, 0], ["H", "4e", 0, 0, 0.1558]], "relaxed_in": "r²SCAN", "starting_structure": "a measured one, of the deuterated compound, from the Crystallography Open Database"}, "ground_state": {"method": "r²SCAN", "program": "dft", "energy_above_hull_meV_per_atom": 4, "magnetic_order": "none"}, "run_times": {"this_property": ["HSE06 single point (7 atoms, 25 k-points): 5 s on 16 vCPUs (Intel Xeon).", "HSE06 DFPT permittivity and Born charges with their ground state (7 atoms, 25 k-points, 36-point k-mesh for the field's response in a reduced basis, 320-point k-mesh for the sum of the electric susceptibility, 3×3×3 k-mesh for the exact exchange in that response): 9.0 min on 16 vCPUs (Intel Xeon).", "Together these used 2.4 vCPU-hours."]}}